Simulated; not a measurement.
{"formula": "NaTiVS4", "space_group": "Cm", "property": "electric field gradients and quadrupole couplings", "method": {"name": "r²SCAN", "program": "dft", "known_error": "In our tests on 74 crystals, none a known magnet or with a U, 83 quadrupole couplings lay typically 10% from the measured ones, but small ones can be far off, and in four salts with nearly degenerate d orbitals Fe's Mössbauer splittings were mostly 1.6 to 3 times too large."}, "notes": ["The gradients are for atoms at rest. Vzz is the tensor's principal value of largest size. A coupling is the size of eQVzz/h, for the isotope's tabulated quadrupole moment Q (Stone, IAEA, INDC(NDS)-0833, 2021). A site's number counts its element's sites in the structure's order.", "The gradients are those of the magnetic state, whose order, uneven filling of the orbitals or slight distortion can give a site a gradient or an asymmetry that the structure's symmetry forbids. Where it makes a site's atoms differ, the largest is given. An NQR line leaves out the hyperfine field of that order, which would split it.", "The remaining notes are on the crystal's structure and ground state.", "r²SCAN can choose the wrong magnetic order, or give one to a crystal that really has none."], "caution": "The crystal's structure or ground state is in some doubt; see the notes after the results.", "values": {"sites": {"Na": {"Vzz_1e21_V_per_m2": -0.72, "asymmetry": 0.24, "Vzz_axis": "along a", "isotope": "23Na", "quadrupole_coupling_size_MHz": 1.81, "highest_NQR_line_MHz": 0.913}, "Ti": {"Vzz_1e21_V_per_m2": -1.72, "asymmetry": 0.1, "isotope": "49Ti", "quadrupole_coupling_size_MHz": 10.2, "highest_NQR_line_MHz": 2.19}, "V": {"Vzz_1e21_V_per_m2": -6.69, "asymmetry": 0.5, "isotope": "51V", "quadrupole_coupling_size_MHz": 8.41, "highest_NQR_line_MHz": 1.76}, "S1": {"Vzz_1e21_V_per_m2": -2.98, "asymmetry": 0.48, "isotope": "33S", "quadrupole_coupling_size_MHz": 5.0, "highest_NQR_line_MHz": 2.59}, "S2": {"Vzz_1e21_V_per_m2": -2.33, "asymmetry": 0.34, "isotope": "33S", "quadrupole_coupling_size_MHz": 3.9, "highest_NQR_line_MHz": 1.99}, "S3": {"Vzz_1e21_V_per_m2": -1.19, "asymmetry": 0.73, "isotope": "33S", "quadrupole_coupling_size_MHz": 1.99, "highest_NQR_line_MHz": 1.08}, "S4": {"Vzz_1e21_V_per_m2": 1.9, "asymmetry": 0.21, "isotope": "33S", "quadrupole_coupling_size_MHz": 3.19, "highest_NQR_line_MHz": 1.61}}}, "structure": {"cell": {"a": 13.978, "b": 3.451, "c": 5.938, "beta": 97.57}, "sites": [["Na", "2a", 0, 0, 0], ["Ti", "2a", 0.2491, 0, 0.4098], ["V", "2a", 0.7486, 0, 0.8874], ["S", "2a", 0.1455, 0, 0.6972], ["S", "2a", 0.3476, 0, 0.0881], ["S", "2a", 0.6497, 0, 0.1989], ["S", "2a", 0.8522, 0, 0.5882]], "relaxed_in": "r²SCAN", "starting_structure": "a calculated one from the Materials Project"}, "ground_state": {"method": "r²SCAN", "program": "dft", "energy_above_hull_meV_per_atom": 0, "magnetic_order": "antiferromagnetic"}, "notes_on_the_results": {"notes": ["The remaining notes are on the crystal's structure and ground state.", "Calculated moments can open a gap as narrow as this crystal's in one that is really a metal, as r²SCAN's do in TaSe₂, though a real gap may also be wider."]}, "run_times": {"this_property": ["r²SCAN single point with electric field gradients (14 atoms, 392 k-points, spin-polarised): 74 s on 16 vCPUs (Intel Xeon)."]}}